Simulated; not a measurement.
{"formula": "Rh2PdPt3", "space_group": "P4/mmm", "property": "plasma frequency and Fermi velocity", "method": {"name": "r²SCAN", "program": "The DFT code and BoltzTraP2 26.3.1", "known_error": "In our tests on 28 metals, its plasma frequencies missed the measured ones by 13% in the median and were mostly too high, most of all in the magnets Fe and FeSn, at 1.7 and 2.6 times the measured."}, "notes": ["BoltzTraP2 interpolated the bands from 1377 irreducible k-points. The sums over the Fermi surface are at 300 K, without spin–orbit coupling. The plasma frequency is Drude's, unscreened. All electrons are taken to have one mean free path λ, which isn't calculated. Correlations that make electrons heavier are left out.", "These are the figures of the magnetic order that is given, and can change much with that order.", "The remaining notes are on the crystal's structure and ground state.", "The magnetic orders were compared without spin–orbit coupling, which is strong on Rh, and can change which is lowest.", "r²SCAN can give a metal moments that are too large, or that the real one lacks, and can choose the wrong order."], "caution": "The crystal's structure or ground state is in some doubt; see the notes after the results.", "values": {"plasma_frequency_eV": 6.43, "rms_fermi_velocity_1e5_m_per_s": 4.15, "resistivity_times_mean_free_path_1e-16_ohm_m2": 5.5, "lowest_plasma_frequency_eV": 5.7, "highest_plasma_frequency_eV": 6.77, "resistivity_times_mean_free_path_along_best_axis_1e-16_ohm_m2": 4.77, "resistivity_times_mean_free_path_along_worst_axis_1e-16_ohm_m2": 7.94}, "structure": {"cell": {"a": 2.744, "c": 11.75}, "sites": [["Rh", "2g", 0, 0, 0.3352], ["Pd", "1a", 0, 0, 0], ["Pt", "1d", 0.5, 0.5, 0.5], ["Pt", "2h", 0.5, 0.5, 0.1719]], "relaxed_in": "r²SCAN", "starting_structure": "a calculated one from the Alexandria database"}, "ground_state": {"method": "r²SCAN", "program": "dft", "energy_above_hull_meV_per_atom": 2, "magnetic_order": "antiferromagnetic", "kind_of_order_is_decided_in_this_method": false}, "notes_on_the_results": {"notes": ["The plasma frequency is 6.77 eV in the ab plane and 5.70 along c, with a root mean square of 6.43. On their own k-mesh, these sums have 1.36 states per eV and atom at the Fermi level.", "The resistivity times λ is 4.77 × 10⁻¹⁶ Ω m² in the ab plane and 7.94 along c, with a harmonic mean of 5.50.", "The remaining notes are on the crystal's structure and ground state.", "The magnetic order is undecided, since the lowest states are too close to rank with confidence."]}, "run_times": {"this_property": ["r²SCAN single point with band energies (6 atoms, 972 k-points, bands at 98 k-points, spin-polarised): 66 s on 4 vCPUs (AMD EPYC).", "r²SCAN single point with band energies, 8 runs (6 atoms, 972 k-points, spin-polarised): from 23 s (bands at 225 k-points) to 35 s (bands at 546 k-points) on 16 vCPUs (AMD EPYC), summing to 3.9 min.", "BoltzTraP2, band interpolation and Boltzmann transport, 4 runs (6 atoms, 28 bands): from 14 s (98 irreducible k-points) to 43 s (1,377 irreducible k-points) on 4 vCPUs (AMD EPYC), summing to 89 s.", "Together these used 72 vCPU-minutes."]}}